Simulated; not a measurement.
{"formula": "SrFeSi4O10", "space_group": "P4/ncc", "property": "refractive index and optical absorption", "method": {"name": "r²SCAN+U by independent particles, moved to HSE06's gap, without excitons, local fields, phonons or spin–orbit coupling", "program": "dft", "known_error": "We have no test on magnets, and in our tests on 54 other crystals with direct gaps over 1.2 eV, it missed the refractive index measured below the gap by 3% on average."}, "notes": ["In a magnet one shift for all transitions is crude, and those within an ion's own shell, which colour many such crystals, are missing.", "The onsets share the error of HSE06's gap. In our tests on 44 magnetic insulators of 3d metals, HSE06 missed the measured gap, mostly an edge of absorption, by 0.7 eV on average, and was usually too wide.", "The remaining notes are on the crystal's structure and ground state.", "In our tests on oxides, the gap in r²SCAN with a U missed measured ones by 0.5 eV on average, and was about as often too wide as too narrow.", "r²SCAN+U can choose the wrong magnetic order, or give one to a crystal that really has none."], "caution": "The crystal's structure or ground state is in some doubt; see the notes after the results.", "structure": {"origin_choice": 2, "cell": {"a": 7.473, "c": 15.618}, "sites": [["Sr", "4b", 0.75, 0.25, 0], ["Fe", "4c", 0.25, 0.25, 0.0856], ["Si", "16g", 0.0087, 0.0736, 0.3492], ["O", "8f", 0.5374, 0.4626, 0.25], ["O", "16g", 0.0018, 0.2109, 0.8683], ["O", "16g", 0.0103, 0.1317, 0.0858]], "relaxed_in": "r²SCAN+U (U = 2.5 eV on Fe)", "starting_structure": "a guess, made by putting other elements into a known structure and scaling its cell"}, "values": {"refractive_index_at_long_wavelengths": 1.61, "electronic_permittivity": 2.6, "refractive_index_at_589_nm": 1.63, "refractive_index_at_589_nm_by_polarisation": {"across c": 1.62, "along c": 1.64}, "birefringence_at_long_wavelengths": 0.013, "birefringence_at_589_nm": 0.015, "abbe_number": 56, "onset_of_direct_absorption_at_1_per_μm_eV": 4.96, "onset_above_band_gap_eV": 0.74, "onset_of_direct_absorption_at_10_per_μm_eV": 6.44, "direct_absorption_at_589_nm_per_μm": 0, "efficiency_of_an_ideal_solar_cell_0.5_μm_thick_by_direct_absorption_percent": 0.0}, "ground_state": {"method": "r²SCAN+U", "program": "dft", "energy_above_hull_meV_per_atom": 1, "magnetic_order": "ferromagnetic", "kind_of_order_is_decided_in_this_method": false}, "notes_on_the_results": {"notes": ["Every transition is moved up by 0.58 eV, which makes the least direct gap 4.47 eV, as in HSE06. The band gap in HSE06 is 4.22 eV, and without a phonon or the flip of a spin nothing is absorbed between the two.", "The transition across r²SCAN+U's least direct gap, at Γ, is forbidden or nearly so: its Kane energy 2|p|²/m is under 0.01 eV. The first transition at that point whose mean Kane energy is 1 eV or more lies 1.97 eV higher.", "Direct absorption that is under 1 per μm, but can still matter in a thick piece, begins at the least direct gap of 4.47 eV.", "Some polarisation reaches 1 per μm at 4.83 eV, and at 6.29 eV all of them do, a spread of 1.46 eV. By axis, it is first reached at 6.29 eV across c and 4.83 eV along c. In between, the strongest absorption falls back to 1.7 per μm, at 5.58 eV.", "Up to 11 eV, the mean ε₂, smoothed by 0.1 eV, has peaks of 0.78 at 6.6 eV and 1.5 at 8.6 eV.", "The remaining notes are on the crystal's structure and ground state.", "The magnetic order is undecided, since the lowest states are too close to rank with confidence.", "The gap depends on the order: in r²SCAN+U and on the same k-points, another state, with opposed spins and no net moment, has a gap that is 0.15 eV wider."]}, "run_times": {"this_property": ["HSE06 single point with band energies (64 atoms, 8 k-points, bands at 3 k-points, spin-polarised): 71 s on 32 vCPUs (Intel Xeon).", "r²SCAN+U single point with independent-particle optics (64 atoms, 75 k-points, 439 bands, k·p interpolation between the k-points, spin-polarised): 4.8 min on 16 vCPUs (Intel Xeon).", "r²SCAN+U single point with independent-particle optics (64 atoms, 75 k-points, 1 k-point for the optics, 148 empty bands, spin-polarised): 1.7 min on 16 vCPUs (AMD EPYC).", "Together these used 2.3 vCPU-hours."]}}